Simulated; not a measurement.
{"formula": "ZrSeS", "space_group": "P3m1", "property": "relaxed structure and ground state", "method": {"name": "HSEsol", "program": "dft", "in_general": "The crystal is relaxed with density functional theory in a plane-wave PAW code, using HSEsol, a hybrid of PBEsol with a quarter of exact exchange at short range, with spin. DFT starts from a learned potential's guess (PET-MAD or PET-OMat) where that lies near the starting structure, and from the starting structure too where the guess goes far. A few collinear magnetic orders are tried wherever a moment survives, and the relaxation keeps the starting symmetry unless such an order lowers it. All this is at 0 K, for perfectly ordered crystals, without zero-point energy, spin–orbit coupling, a Hubbard U or long-range dispersion forces. Here r²SCAN relaxes each crystal first and searches its magnetic orders. HSEsol then relaxes it again on a coarser k-mesh, and its energy is corrected to the usual mesh by the change that r²SCAN shows between the two. In HSE06, where we tested it, that leaves an error of about 2 meV per atom in an insulator, and up to 20 in a metal. Where both functionals give a crystal no moments and a gap of over 0.15 eV, and r²SCAN shows that the coarser mesh displaces its structure, that is corrected in the same way.", "caveats": ["HSEsol keeps HSE06's screening length, which HSE06's authors chose partly by its agreement with 13 solids' measured band gaps, and this crystal may have been among them.", "Real crystals have S and Se mixed at random. This is an ordered model, with S on one side of each layer and Se on the other."]}, "structure": {"cell": {"a": 3.697, "c": 6.132}, "sites": [["Zr", "1a", 0, 0, 0], ["Se", "1b", "1/3", "2/3", 0.2626], ["S", "1c", "2/3", "1/3", 0.7747]], "relaxed_in": "HSEsol", "starting_structure": "a calculated one from the Materials Project", "before_relaxation": {"space_group": "P3m1", "cell": {"a": 3.75, "c": 6.235}, "sites": [["Zr", "1a", 0, 0, 0], ["Se", "1b", "1/3", "2/3", 0.2591], ["S", "1c", "2/3", "1/3", 0.7784]]}}, "values": {"volume_Å3_per_atom": 24.2, "density_g_per_cm3": 4.63, "formation_energy_eV_per_atom": -1.657, "band_gap_eV": 1.2, "least_direct_gap_eV": 1.98, "magnetic_order": "none"}, "notes_on_the_results": {"notes": ["Relaxed ZrSeS: space group P3m1, 3 atoms in the primitive cell, 24.20 Å³ per atom, 4.63 g/cm³", "Neighbours: Zr has 3 S at 2.54 Å and 3 Se at 2.67 Å [ZrS₃Se₃ octahedron]. Se has 3 Zr at 2.67 Å. S has 3 Zr at 2.54 Å. The shortest Zr–Zr distance is 3.70 Å.", "The strongest bonds, judged by their lengths, form layers, and the shortest contact between those is Se–S at 3.80 Å.", "Formation energy: −1.657 eV per atom, from ω-Zr (space group P6/mmm; HSEsol puts this form 12 meV per atom lower than hcp Zr), trigonal Se (space group P3_121) and orthorhombic S₈ (space group Fddd).", "Magnetism: no moments.", "r²SCAN had relaxed the crystal to 25.45 Å³ per atom.", "Band gap (HSEsol): 1.20 eV, indirect, from Γ to L. The least direct gap is 1.98 eV, at Γ. On this structure r²SCAN's gap is 0.88 eV, and its least direct gap is 1.56 eV."]}, "run_times": {"this_calculation": ["r²SCAN single point, 5 runs (3 atoms): from 3 s (75 k-points) to 6 s (144 k-points, spin-polarised) on 4 vCPUs (AMD EPYC), summing to 21 s.", "r²SCAN relaxation, 4 runs (3 atoms): from 5 s (75 k-points, 5 steps) to 10 s (600 k-points, 7 steps) on 4 vCPUs (AMD EPYC), summing to 32 s.", "HSEsol relaxation (3 atoms, 75 k-points, 9 steps): 80 s on 16 vCPUs (AMD EPYC).", "HSEsol single point (3 atoms, 75 k-points): 9 s on 16 vCPUs (Intel Xeon).", "r²SCAN single point with band energies, 2 runs (3 atoms, 375 k-points): 4 s (bands at 8 k-points) and 7 s (bands at 202 k-points) on 4 vCPUs (AMD EPYC).", "HSEsol single point with band energies (3 atoms, 243 k-points, bands at 2 k-points): 19 s on 16 vCPUs (AMD EPYC).", "Together these used 33 vCPU-minutes."]}}